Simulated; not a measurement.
{"formula": "Be(IO3)2", "space_group": "C2/c", "property": "relaxed structure and formation energy", "method": {"name": "r²SCAN+rVV10", "program": "our DFT code", "known_error": "On crystals of molecules or chains in our tests, it missed measured formation enthalpies by 0.07 eV per atom and volumes by 3% on average. Its competing phases and elements may have used any of our builds. Put on one zero, their energies agreed within 0.13 meV per atom in nine of ten, but about one magnetic run in fifty ended in another state."}, "notes": ["A learned potential took the relaxation's first steps, and DFT finished it. No distortion of lower symmetry was looked for, except any that an order of spins or orbitals brings, so the crystal may be unstable against one.", "The values with spin–orbit coupling rest on a further run, with no atom moved. All the others leave it out. In our tests on six compounds, our DFT code and VASP differed by 0.01 eV per atom on average in the coupling's effect on the formation energy.", "The hull is built from a list of measured and predicted phases of these elements, in the same method. Most of those were relaxed by a learned potential and then loosely by DFT, which in a few left the potential's cell as it was.", "A label such as O1 counts that element's sites, in the structure's order.", "The formation energy is relative to hcp Be, solid I₂ and O₂ molecules.", "The gap in r²SCAN+rVV10 is typically 20 to 30% too narrow, by our tests."], "values": {"formation_energy_eV_per_atom": -0.881, "energy_above_hull_meV_per_atom": 15, "cohesive_energy_eV_per_atom": 3.54, "band_gap_eV": 3.94, "gap_is_direct": false, "least_direct_gap_eV": 3.99, "density_g_per_cm3": 4.51, "volume_Å3_per_atom": 14.69, "magnetic_order": "none", "formation_energy_with_spin_orbit_eV_per_atom": -0.867, "band_gap_with_spin_orbit_eV": 3.89, "least_direct_gap_with_spin_orbit_eV": 3.94, "dimensions_of_bonding": 1, "is_polar": false, "nearest_neighbours_Å": {"Be–O": 1.62, "I–O": 1.81}, "neighbours": {"Be": "4 O (2 at 1.62 and 2 at 1.63 Å) [BeO₄ tetrahedron, angles 107 to 116°]", "I": "3 O (1 at 1.81 and 2 at 1.82 Å) [IO₃ trigonal pyramid]", "O1": "1 Be at 1.62 Å and 1 I at 1.81 Å", "O2": "1 Be at 1.63 Å and 1 I at 1.82 Å", "O3": "1 I at 1.82 Å"}, "lowest_mixture_of_other_formulas": [{"formula": "I2O5", "space_group": "P2_1/c", "share_of_atoms": 0.778, "formation_energy_eV_per_atom": -0.289, "structure_is_from": "the Materials Project"}, {"formula": "BeO", "space_group": "P6_3mc", "share_of_atoms": 0.222, "formation_energy_eV_per_atom": -3.022, "structure_is_from": "the Materials Project"}], "energy_above_that_mixture_meV_per_atom": 15}, "structure": {"cell": {"a": 8.868, "b": 13.94, "c": 4.609, "beta": 111.81}, "sites": [["Be", "4e", 0, 0.1944, 0.25], ["I", "8f", 0.1909, 0.382, 0.2235], ["O", "8f", 0.094, 0.1256, 0.5455], ["O", "8f", 0.1335, 0.2564, 0.1643], ["O", "8f", 0.1228, 0.4123, 0.5399]], "relaxed_in": "r²SCAN+rVV10", "before_relaxation": {"source": "a calculated one from the Alexandria database", "space_group": "C2/c", "cell": {"a": 9.321, "b": 14.508, "c": 4.769, "beta": 114.8}, "sites": [["Be", "4e", 0, 0.1993, 0.25], ["I", "8f", 0.1866, 0.3815, 0.237], ["O", "8f", 0.0997, 0.1312, 0.5434], ["O", "8f", 0.1238, 0.2606, 0.1633], ["O", "8f", 0.1301, 0.4138, 0.5494]]}}, "notes_on_the_results": {"notes": ["Through its 4 O, Be shares corners with 4 I. Through its 3 O, I shares corners with 2 Be.", "The strongest bonds, judged by their lengths, form chains, and the shortest contact between those is O–O at 2.94 Å.", "Another structure of this formula, one built by analogy with a form of MgI₂O₆, in space group P2_1, lies 3 meV per atom above the crystal, which counts as a tie, and its volume is about 3% smaller.", "The relaxed crystal is itself among the listed phases, one from Alexandria.", "No moments survive from a start with parallel spins.", "The band gap is indirect, from Γ to the zone-boundary point k = (0.5, 0.5, −0.5). The least direct gap lies at the zone-boundary point k = (0.5, 0.5, −0.5). Here k is in the reciprocal axes of the conventional cell."]}, "run_times": {"relaxation_and_ground_state": ["The learned potential PET-MAD, first guess at the structure, which DFT may not use (18 atoms): 15 s on 4 vCPUs (Intel Xeon).", "Our DFT code, r²SCAN+rVV10 single point (18 atoms, 45 k-points, spin-polarised): 6 s on 16 vCPUs (AMD EPYC).", "Our DFT code, r²SCAN+rVV10 single point (18 atoms, 24 k-points): 13 s on 4 vCPUs (Intel Xeon).", "Our DFT code, r²SCAN+rVV10 relaxation, 2 runs (18 atoms): 10 s (45 k-points, 11 steps) and 24 s (160 k-points, 2 steps) on 16 vCPUs.", "Our DFT code, r²SCAN+rVV10 single point with band energies, 2 runs (18 atoms, 45 k-points): 8 s (bands at 28 k-points) and 9 s (bands at 99 k-points) on 16 vCPUs (AMD EPYC).", "Our DFT code, r²SCAN+rVV10+SOC single point with band energies (18 atoms, 24 k-points, bands at 11 k-points): 13 s on 16 vCPUs (AMD EPYC).", "Together these used 21 vCPU-minutes."]}}